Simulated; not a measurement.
{"step": "HCl* → Cl* + H*", "covered_by": "Si*, 12 in the cell, or 10.4 a nm²", "face": "NiSi₂(111)", "about": "Part of a network of reactions for the thermal atomic layer deposition of NiSi2 on itself. The slab was cut from the crystal at rev-vdW-DF2's lattice (a = 5.437 Å), and is 10.9 Å thick, with its lowest 50% of atoms held and Si outermost. In rev-vdW-DF2 it had the lowest surface energy of 18 endings of 9 low-index faces that aren't polar, each in its smallest cell, at chemical potentials midway between those of the film's equilibria with its two neighbouring solids. In rev-vdW-DF2's tests of this slab with Cl, CO and an adatom, a finer k-mesh than the energies' moved an energy of adsorption by up to 0.02 eV (2.5%), a wider cell (where the site was the same) by 0.009 eV (1.1%), and more held layers by 0.01 eV (1.2%), where the percentages are of those energies' mean size.", "method": "Plane-wave PAW DFT in our DFT code. rev-vdW-DF2 made the structures and vibrations, from starts that learned potentials proposed, and r²SCAN+rVV10, optB88-vdW and RPBE are single points on those structures. optB88-vdW is close kin to rev-vdW-DF2, so their agreement shows little. RPBE has no dispersion, so it binds large fragments too weakly, to the slab and to each other. A star marks what is adsorbed. Energies are electronic, with no zero-point energy unless they say so. PET-MAD ran with D3 dispersion. The slab is Ni36Si72, with its lowest 54 atoms held, in a cell of 1.15 nm² by 30 Å, with a dipole correction. Its k-mesh is 2×2 shifted for structures and 3×3 shifted for energies, which are extrapolated from a Gaussian smearing of 0.2 eV. Each energy had a search for lower electronic states. rev-vdW-DF2's also tested for a magnet, and the other methods have spin only where it found one. In a bond or a structure the slab's atoms are marked (s) and the layer's (l), and z is from the slab's highest atom under the layer alone. Atoms count as bonded within 1.22 times the sum of their covalent radii plus 0.1 Å, and hollows of different stacking aren't told apart. Wavenumbers are with the slab held still, so by the reduced mass the stretch of a bond to one of its atoms is too low, by up to about half where that atom is much the lighter. The layer is held still too, so the stretch of a heavy atom's bond to one of its light atoms can be several times too low. The layer serves as the surface. Its atoms stay near their places in the lowest arrangement found in which all touch the slab, and none of the slab's moves by over about 1.8 Å. Each energy is taken against that layer alone. Whatever the equation names is added to the whole layer. Whether such a layer would form, or last at a process's temperature, isn't tested here. Each reactant and product is at its lowest found, in a cell of its own with the whole layer.", "the_layer_alone_in_rev-vdW-DF2": {"copies_by_their_bonds": {"Si to 1 Si": 6, "Si to 1 Ni and 3 Si": 3, "Si to 1 Ni and 1 Si": 3}, "contacts_of_bonding_length_between_copies": {"Si–Si": 15}}, "search": "The learned potential PET-MAD began 18 scans and 40 guesses with the bonds half made, and refined the lowest. DFT tried 1 of its lowest paths, and a lower one may exist. Moves between sites are taken to be faster than the step.", "known_errors": ["Against 15 barriers of small molecules on Ru, Rh, Ir and NiAl, derived from measurements (three are those of functionals that match molecular beams, one of them RPBE), the mean absolute error was 0.41 eV (46% of the mean size) in rev-vdW-DF2, 0.50 (55%) in r²SCAN+rVV10, 0.35 (39%) in optB88-vdW and 0.16 (18%) in RPBE. On average rev-vdW-DF2 put the 7 from the gas 0.56 eV (77%) too low, the 5 splittings on the surface 0.29 eV (31%) too low and the 3 recombinations 0.28 eV (22%) too high. In rev-vdW-DF2, 29 differences between them of over 0.2 eV (0.87 on average) were 58% off, and 86% had the right sign. So rev-vdW-DF2 missed our pass mark (0.2 eV and 25%, with differences under 50% off and 85% right in sign). RPBE met it. Trends between faces are barely tested. No measured case had a halogen, a precursor or a large ligand, or was on Mo or a silicide.", "That check is of clean faces. Among spectators only two values were checked, water's binding among O on Ru and CO's barrier to burning among O on Rh (with 0.44 of a layer, against the measured 0.5), and the mean absolute error was 0.18 eV (20% of the mean size) in rev-vdW-DF2, 0.33 (37%) in r²SCAN+rVV10, 0.18 (21%) in optB88-vdW and 0.27 (30%) in RPBE. These are too few for a pass.", "A lower arrangement may exist. A fragment that is no step's reactant has seldom had such a start.", "Of 161 random states and tops on covered faces, a search twice as long from another seed found one lower by over 0.1 eV for 29 (18%), by 1.12 eV at most, and only a higher one for 25. It found one for 1 of the 2 that had none.", "In 14 random cases with no spin in the narrower cells, VASP's r²SCAN+rVV10 gave the saddles' heights over their two ends within 0.008 eV of this program's on average (1.0% of their mean size), and 0.04 eV at worst."], "outcome": "The top is a saddle that was converged on DFT's forces, with a negative curvature along its mode. DFT relaxations from its two sides gave the structures before and after it. Those could stop at 0.05 eV/Å, so either may be a shelf and no true minimum.", "top_above_the_reactants_eV": {"covered": {"rev-vdW-DF2": 0.08, "r²SCAN+rVV10": 0.09, "optB88-vdW": 0.06, "RPBE": 0.19, "range": "0.13 eV, 124% of their mean size (0.03 eV without RPBE)"}, "clean": {"rev-vdW-DF2": 0.25, "r²SCAN+rVV10": 0.27, "optB88-vdW": 0.25, "RPBE": 0.42}}, "top_above_the_free_molecule_eV": {"covered": {"rev-vdW-DF2": -0.33, "r²SCAN+rVV10": -0.33, "optB88-vdW": -0.39, "RPBE": 0.14, "range": "0.53 eV, 178% of their mean size (0.06 eV without RPBE)", "signs": "differ, but only by RPBE's"}, "clean": {"rev-vdW-DF2": 0.05, "r²SCAN+rVV10": 0.07, "optB88-vdW": 0.03, "RPBE": 0.43}}, "top_above_the_products_eV": {"covered": {"rev-vdW-DF2": 1.69, "r²SCAN+rVV10": 1.94, "optB88-vdW": 1.72, "RPBE": 1.85, "range": "0.25 eV, 14% of their mean size (0.25 eV without RPBE)"}, "clean": {"rev-vdW-DF2": 1.63, "r²SCAN+rVV10": 1.89, "optB88-vdW": 1.69, "RPBE": 1.66}}, "reaction_energy_eV": {"covered": {"rev-vdW-DF2": -1.61, "r²SCAN+rVV10": -1.84, "optB88-vdW": -1.66, "RPBE": -1.66, "range": "0.23 eV, 14% of their mean size (0.23 eV without RPBE)", "signs": "agree"}, "clean": {"rev-vdW-DF2": -1.38, "r²SCAN+rVV10": -1.62, "optB88-vdW": -1.44, "RPBE": -1.24}}, "rise_of_the_top_from_the_clean_face_eV": {"rev-vdW-DF2": -0.38, "r²SCAN+rVV10": -0.4, "optB88-vdW": -0.41, "RPBE": -0.3, "range": "0.11 eV, 30% of their mean size (0.03 eV without RPBE)", "signs": "agree"}, "rates": {"about": "By transition-state theory, at kT/h over the highest in free energy of the top and the two sides, with no tunnelling, diffusion or count of equivalent paths. Where two fragments meet, a constant is per site, and is to be multiplied by both coverages. The adsorbate's atoms vibrate harmonically on a rigid slab, with imaginary modes and those under 50 cm⁻¹ raised to that, which understates the entropy of what is loosely bound. They leave out the layer's own vibrations and the entropy of its arrangements.", "°C": [200, 300, 400], "forward": {"rev-vdW-DF2_zero_point_change_to_the_top_eV": -0.08, "rev-vdW-DF2_prefactor_over_the_top_at_300_°C_per_s": "2.7e+12", "log10_rate_constant_per_s": {"rev-vdW-DF2": [12.4, 12.4, 12.4], "r²SCAN+rVV10": [12.2, 12.3, 12.3], "optB88-vdW": [12.6, 12.6, 12.6], "RPBE": [11.2, 11.4, 11.6], "range": [1.4, 1.2, 1.0], "range_without_RPBE": [0.4, 0.3, 0.3]}}, "backward": {"rev-vdW-DF2_zero_point_change_to_the_top_eV": -0.11, "rev-vdW-DF2_prefactor_over_the_top_at_300_°C_per_s": "1.4e+13", "log10_rate_constant_per_s": {"rev-vdW-DF2": [-3.8, -0.8, 1.3], "r²SCAN+rVV10": [-6.4, -2.9, -0.5], "optB88-vdW": [-4.1, -1.0, 1.1], "RPBE": [-5.4, -2.1, 0.2], "range": [2.6, 2.1, 1.8], "range_without_RPBE": [2.6, 2.1, 1.8]}}, "from_the_gas": {"about": "Of an ideal gas that is trapped at every collision, and then either leaves or takes this step, on 15 sites a nm².", "collisions_per_site_and_s_at_10_Pa": [13000.0, 12000.0, 11000.0], "log10_chance_per_collision": {"rev-vdW-DF2": [0.0, 0.0, 0.0], "r²SCAN+rVV10": [0.0, 0.0, 0.0], "optB88-vdW": [0.0, 0.0, 0.0], "RPBE": [-2.9, -2.7, -2.5], "range": [2.9, 2.7, 2.5], "range_without_RPBE": [0.0, 0.0, 0.0]}}}, "in_rev-vdW-DF2": {"apart": {"HCl*": "no bond to the slab", "Cl*": "Cl to 1 Si", "H*": "H to 1 Si"}, "along_the_path": {"before": {"eV_against_the_top_on_the_structures_mesh": -0.08, "parting_Cl1–H2_Å": 1.37, "bonded": "no bond to the slab"}, "top": {"eV_against_the_top_on_the_structures_mesh": 0.0, "parting_Cl1–H2_Å": 1.68, "bonded": "H to 1 Si"}, "after": {"eV_against_the_top_on_the_structures_mesh": -1.45, "parting_Cl1–H2_Å": 5.0, "bonded": "Cl to 1 Si; H to 1 Si"}}, "at_the_top": {"bonds_to_the_slab_Å": {"H2–Si(l)": [1.71]}, "own_bonds_Å": {"Cl1–H2": 1.68}, "bader_charge_e": -0.59, "bader_charges_e": {"Cl1": -0.55, "H2": -0.04}, "work_function_eV": {"the_layer_alone": 4.8, "with_it": 5.15}, "wavenumbers_cm-1": "496i 20 88 211 680 790", "structure_Å": "Cl1 0.00 0.00 3.27; H2 0.00 1.66 2.96; Si(l) 0.00 3.19 2.22"}}, "run_times": ["a search for a fragment's layers with the learned potential PET-MAD (129 atoms): 3,088 s on 16 vCPUs (AMD EPYC).", "anneals by molecular dynamics, and relaxations with a learned potential, and not DFT (120 atoms): 154 s on one shared H100.", "relaxations with a learned potential, and not DFT (120 atoms): 1 s on one shared H100.", "rev-vdW-DF2 relaxation of a slab in our DFT code, 4 runs (120 atoms): 58 to 114 s each on 16 vCPUs (AMD EPYC).", "rev-vdW-DF2 single point on a slab in our DFT code, with a search for lower electronic states, 4 runs (120 to 122 atoms): 41 to 460 s each on 16 vCPUs (AMD EPYC).", "a search for a fragment's poses with the learned potential PET-MAD (122 atoms): 310 s on 16 vCPUs (AMD EPYC).", "a search for a step's saddles with the learned potential PET-MAD (122 atoms): 1,481 s on 16 vCPUs (AMD EPYC).", "rev-vdW-DF2 search for a saddle and its ends in our DFT code, with the learned potential PET-MAD choosing the steps (122 atoms): 509 s on 16 vCPUs (AMD EPYC).", "r²SCAN+rVV10 single point on a slab in our DFT code, with a search for lower electronic states, 2 runs (120 to 122 atoms): 253 to 451 s each on 16 vCPUs (AMD EPYC, Intel Xeon).", "optB88-vdW single point on a slab in our DFT code, with a search for lower electronic states, 2 runs (120 to 122 atoms): 63 to 196 s each on 16 vCPUs (AMD EPYC, Intel Xeon).", "RPBE single point on a slab in our DFT code, with a search for lower electronic states, 2 runs (120 to 122 atoms): 55 to 108 s each on 16 vCPUs (AMD EPYC, Intel Xeon).", "rev-vdW-DF2 force constants of an adsorbate by finite differences in our DFT code (122 atoms): 605 s on 16 vCPUs (Intel Xeon)."]}